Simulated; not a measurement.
{"formula": "Na2AsH", "space_group": "I4mm", "property": "effective masses", "method": {"name": "r²SCAN without spin–orbit coupling or phonons, as the bare bands' conductivity masses, averaged over each edge's carriers at 300 K", "program": "The DFT code and BoltzTraP2 26.3.1", "known_error": "In our tests against HSE06 with spin–orbit coupling, r²SCAN's mean masses were 8% off for the electrons of 12 semiconductors and 13% off for the holes of nine, which were mostly too light."}, "notes": ["A carrier's mass is the harmonic mean over directions.", "The distance to the next band is the least at one k-point, among the states within 0.1 eV of the edge.", "Spin–orbit coupling splits a degenerate valence top, and can make the holes' density-of-states mass lighter.", "The remaining notes are on the crystal's structure and ground state.", "The gap in r²SCAN is typically 20 to 30% too narrow, by our tests."], "structure": {"cell": {"a": 5.13, "c": 6.574}, "sites": [["Na", "4b", 0, 0.5, 0], ["As", "2a", 0, 0, 0.2426], ["H", "2a", 0, 0, 0.4764]], "relaxed_in": "r²SCAN", "starting_structure": "a calculated one from the Alexandria database"}, "values": {"electron_mass_mₑ": 0.22, "electron_masses_by_direction_mₑ": {"in the ab plane": 0.18, "along c": 0.37}, "electron_density_of_states_mass_mₑ": 0.22, "effective_density_of_conduction_states_at_300_K_per_cm3": 2.7e+18, "conduction_bottom_at": "Γ", "distance_to_the_next_conduction_band_eV": 3.85, "hole_mass_mₑ": 1.4, "hole_masses_by_direction_mₑ": {"in the ab plane": 1.5, "along c": 1.4}, "hole_density_of_states_mass_mₑ": 2.5, "effective_density_of_valence_states_at_300_K_per_cm3": 9.7e+19, "valence_top_at": "Γ", "distance_to_the_next_valence_band_eV": 0.0}, "ground_state": {"method": "r²SCAN", "program": "dft", "energy_above_hull_meV_per_atom": 0, "magnetic_order": "none"}, "notes_on_the_results": {"notes": ["Two bands meet at the valence top, to within 5 meV."]}, "run_times": {"this_property": ["r²SCAN single point with band energies, 6 runs (4 atoms, 5×5×5 k-mesh): from 5 s (bands at 66 k-points) to 12 s (bands at 320 k-points) on 4 vCPUs, summing to 48 s.", "BoltzTraP2, band interpolation and Boltzmann transport (4 atoms, 3 bands, 548 irreducible k-points): 27 s on 4 vCPUs (AMD EPYC).", "Together these used 5.0 vCPU-minutes."]}}